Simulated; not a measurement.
{"formula": "CaZrGeO5", "space_group": "P-1", "property": "point defect", "of": {"defect": "N on O's site", "site": ["O", "2i", 0.3112, 0.891, 0.6251]}, "method": {"name": "HSE06 supercell at one k-point, with the atoms held where r²SCAN left them after a search in PBEsol, and corrected for its size", "program": "VASP 6.6.1, with our DFT code for the band gap and the permittivities, and pydefect 0.10.1 for the correction", "known_error": "Only two deep acceptors' levels were checked, which were 0.06 and 0.13 eV deeper than measured."}, "notes": ["The remaining notes are on the crystal's structure and ground state.", "The gap in r²SCAN is typically 20 to 30% too narrow, by our tests."], "caution": "Some of these results are doubtful; see the notes after them.", "structure": {"cell": {"a": 5.579, "b": 5.79, "c": 7.469, "alpha": 104.42, "beta": 101.78, "gamma": 107.29}, "sites": [["Ca", "2i", 0.3462, 0.6811, 0.2052], ["Zr", "1a", 0, 0, 0], ["Zr", "1b", 0, 0, 0.5], ["Ge", "2i", 0.3148, 0.6747, 0.7508], ["O", "2i", 0.0734, 0.6627, 0.8728], ["O", "2i", 0.1028, 0.9303, 0.2509], ["O", "2i", 0.2829, 0.3748, 0.6045], ["O", "2i", 0.3112, 0.891, 0.6251], ["O", "2i", 0.3975, 0.2459, 0.0567]], "relaxed_in": "r²SCAN", "starting_structure": "a calculated one from the Materials Project"}, "values": {"host_band_gap_eV": 5.67, "stable_charges": [3, 2, 1, 0, -1], "further_charges_may_be_stable": true, "transition_levels": [{"charges": "+3/+2", "above_valence_band_eV": 1.54, "below_conduction_band_eV": 4.12}, {"charges": "+2/+1", "above_valence_band_eV": 1.99, "below_conduction_band_eV": 3.67}, {"charges": "+1/0", "above_valence_band_eV": 2.24, "below_conduction_band_eV": 3.42}, {"charges": "0/-1", "above_valence_band_eV": 2.3, "below_conduction_band_eV": 3.37}]}, "ground_state": {"method": "r²SCAN", "program": "our DFT code", "energy_above_hull_meV_per_atom": 10, "magnetic_order": "none"}, "notes_on_the_results": {"notes": ["Charges from +3 to −1 were calculated, in a supercell of 80 atoms whose images lie 10.5 Å apart. There, at one mean-value k-point, away from Γ, VASP relaxed 19 defect structures with PBEsol, and then, with r²SCAN, the best at each charge that the defect held. A relaxation stops, often at its first step in the second functional, once it is predicted to gain under 4 meV more in the first or 8 meV in the second, and that gain is counted. One that runs out of steps may have up to 50 meV left. The size correction (after Kumagai and Oba) uses a static permittivity of 13 to 20 by axis. Of three sites it is on the one that is lowest at a charge of −1, by 0.09 and 0.28 eV in PBEsol. Its other charges were started only there, and on another site its levels may differ. Of the five sites that O has, only three were calculated.", "VASP then ran HSE06 on five of the defect's structures and on the perfect cell, with the atoms held. Those are the states that were stable in r²SCAN or might become so, and the hybrid hasn't tested any other charge. The valence-band top is the perfect cell's highest level, moved by r²SCAN's step from its k-point to the true top, and the gap of 5.7 eV is HSE06's by our DFT code.", "As the Fermi level rises through the gap, the defect's charge goes from +3 to +2, then +1, then 0, then −1. (+3/+2) lies 1.54 eV above the valence-band top and 4.12 eV below the conduction-band bottom. (+2/+1) lies 1.99 eV above the valence-band top and 3.67 eV below the conduction-band bottom. (+1/0) lies 2.24 eV above the valence-band top and 3.42 eV below the conduction-band bottom. (0/−1) lies 2.30 eV above the valence-band top and 3.37 eV below the conduction-band bottom.", "Counting from the valence-band top, the study from r²SCAN's energies, in the same gap, has (+3/+2) at 1.59 eV; (+2/+1) at 1.94 eV; (+1/0) at 1.94 eV; (0/−1) at 2.31 eV.", "At a charge of −1, it has 1 Ge at 1.76 Å, 1 Zr at 2.07 Å and 2 Ca at 2.47 Å, where O had 1 Ge at 1.74 Å, 1 Zr at 2.14 Å and 1 Ca at 2.46 Å. At a charge of 0, with one unpaired electron and 81% of the atoms' spin on one N, it has 1 Ge at 1.81 Å, 1 Zr at 2.19 Å and 1 Ca at 2.44 Å, where O had 1 Ge at 1.74 Å, 1 Zr at 2.14 Å and 1 Ca at 2.46 Å. At a charge of +1, it has 1 O at 1.49 Å, 1 Ge at 1.85 Å, 1 Zr at 2.17 Å and 1 Ca at 2.44 Å, where O had 1 Ge at 1.74 Å, 1 Zr at 2.14 Å and 1 Ca at 2.46 Å, and lies 0.6 Å off the site, and one O atom has moved 1.1 Å towards the defect's site. At a charge of +2, with one unpaired electron and 93% of the atoms' spin on one N and one O, it has 1 O at 1.34 Å, 1 Ge at 1.92 Å and 1 Zr at 2.27 Å, where O had 1 Ge at 1.74 Å, 1 Zr at 2.14 Å and 1 Ca at 2.46 Å (of which 1 Ca is now 2.71 Å away), and lies 0.6 Å off the site, and one O atom has moved 1.2 Å towards the defect's site. At a charge of +3, with two unpaired electrons and 69% of the atoms' spin on one N, it has 1 O at 1.29 Å and 1 Ca at 2.66 Å, where O had 1 Ge at 1.74 Å, 1 Zr at 2.14 Å and 1 Ca at 2.46 Å (of which 1 Zr is now 3.45 Å away and 1 Ge is now 2.31 Å away), and lies 1.4 Å off the site, and one O atom has moved 1.9 Å towards the defect's site.", "At a charge of +3, HSE06 leaves a force of 1.0 eV/Å, net of any in the perfect cell, on an atom, so that state might gain up to some tenths of an eV by relaxing.", "At a charge of +3 and +1 at least one starting structure didn't settle, or rearranged the whole cell, and is left out.", "No charge more positive than +3 was calculated, though it may reach one, so a level may be missing. Each charge's spin was chosen at a k-point that splits degenerate levels, and in PBEsol unless another came close there, so a higher one may be the true one. Only the nearest neighbours are listed, so longer bonds may be left out.", "The charge 0 is stable by only 0.03 eV, which is within this method's error, so it may not be stable at all. HSE06 often makes so wide a gap too narrow, by a few tenths of an eV or, in the widest, by over 2 eV, so levels may lie further from one edge or both than is given, and one just inside the true gap may be missed."]}, "run_times": {"this_property": ["Our DFT code, r²SCAN single point (16 atoms, 48 k-points): 13 s on 4 vCPUs (AMD EPYC).", "Our DFT code, HSE06 single point with band energies (16 atoms, 36 k-points, bands at 2 k-points): 76 s on 16 vCPUs (AMD EPYC).", "Our DFT code, r²SCAN single point with band energies (16 atoms, 120 k-points, bands at 4 k-points): 9 s on 16 vCPUs (AMD EPYC).", "Our DFT code, r²SCAN DFPT Γ-point phonons, permittivity and Born charges with their ground state (16 atoms, 48 k-points, further k-points of its own for the field's response): 41 s on 16 vCPUs (AMD EPYC).", "pydefect, finite-size charge corrections, 24 runs: 2 to 4 s each on 4 vCPUs (AMD EPYC), summing to 57 s.", "Its runs, timed or not, include those on the perfect crystal, and the semilocal search for the defect's structures."]}}